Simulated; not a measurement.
{"formula": "CoPt4Cu", "space_group": "P4/mmm", "property": "band gap", "method": {"name": "HSE06, without phonons or spin–orbit coupling", "program": "dft", "known_error": "In our tests HSE06 closed several narrow gaps, of up to 0.3 eV, and an optical one of 0.75 eV. A zero can also be false where the real crystal has a lower symmetry."}, "notes": ["The remaining notes are on the crystal's structure and ground state.", "r²SCAN puts the magnetic metals Cr, Fe and Co too low in energy beside many of their compounds, so one that has been made can seem unstable, most of all where that element is among its competing phases.", "r²SCAN can give a metal moments that are too large, or that the real one lacks, and can choose the wrong order."], "values": {"band_gap_eV": 0.0}, "structure": {"cell": {"a": 2.725, "c": 11.326}, "sites": [["Co", "1a", 0, 0, 0], ["Pt", "2g", 0, 0, 0.3406], ["Pt", "2h", 0.5, 0.5, 0.1574], ["Cu", "1d", 0.5, 0.5, 0.5]], "relaxed_in": "r²SCAN", "starting_structure": "a calculated one from the Alexandria database"}, "ground_state": {"method": "r²SCAN", "program": "dft", "energy_above_hull_meV_per_atom": 23, "band_gap_eV": 0.0, "band_gap_with_spin_orbit_eV": 0.0, "magnetic_order": "antiferromagnetic"}, "run_times": {"this_property": ["HSE06 single point with band energies (12 atoms, 98 k-points, bands at 11 k-points, spin-polarised): 50 s on 16 vCPUs (AMD EPYC).", "HSE06 single point (12 atoms, 98 k-points, spin-polarised): 71 min on 16 vCPUs (AMD EPYC).", "Together these used 19 vCPU-hours."]}}